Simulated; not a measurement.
{"material": "amorphous SiO₂/largely crystalline HfO₂ with an oxide layer of 50% Bi and 50% Sc, at 3.6×10¹⁴ cations/cm²", "family": "thinner and thicker dipole layers between amorphous silica and largely crystalline hafnia", "design": {"dopant": "Sc", "codopant": "Bi", "share": 50, "cations": 4}, "added_cations_1e14_per_cm2": {"Bi": 1.81, "Sc": 1.81}, "method": "Learned potentials made this structure. NEP89 quenched the two films, and PET-MAD relaxed them, and then, with every mass set to 25 u, melted the middle of the stack at 5000 K, held it at 3200 K for 4.5 ps, cooled it to 1400 K in 9 ps and then to 100 K, and relaxed it. r²SCAN at 500 eV (PAW, Γ point, dipole correction) then relaxed it for up to 12 steps, towards 0.12 eV/Å. Atoms tagged 0 stayed where the potentials put them, and those tagged 2 moved as one body. The undoped stacks' and crystalline oxides' values were calculated beforehand in the DFT code, with the same PAW files. A threshold shift is the vacuum step of a blank, which is the same stack with a layer of HfO₂, less this stack's. The blank's layer has as many cations as this one. What HSE06 adds to the blank is taken from a blank with eight. No cell was tested for whether bonds still join the silica to the hafnia.", "check_against_measurements": "At this dose the method failed its check. With La, Al and Y, mean shifts from the blank were 0.165 V off, where predicting no shift gives 0.166, though the three came out in the measured order. From the stack with no layer, which wasn't the check's zero, they were 0.05 V off. The measured values were interpolated or scaled from other doses, and the other elements and quantities are unchecked at this one. No measured shift was compared for Bi. Measured with Sc alone, in other stacks: −0.05 V for a whole film of its oxide, with fixed charge taken out (Adachi et al., ECS Transactions 11(4), 157, 2007).", "limits": "There is no silicon channel, gate metal or fixed charge, and the layer was put at the interface by hand. The potentials have no explicit long-range electrostatics. PET-MAD's energies favour large dipoles more than r²SCAN's do, so it probably exaggerates differences between layers. The slab's free faces can set its gap. The melt's height is fixed by an assumed volume for each oxide, which the added thickness mostly repeats.", "note": "This is one small glass. Its step scatters from glass to glass by 0.6 to 1.2 V, depending on the layer, so only the mean of many is a prediction. A state's shares are as the DFT code divides it among the atoms, and another division would give other shares.", "zero_of_the_shifts": "The blank only adds HfO₂ to HfO₂, which should shift nothing, yet its vacuum step lies 0.21 ± 0.05 V from that of the stack with no layer, for an unknown cause. So the zero of these shifts is unsure by about that much, and those from the blank were mostly more negative than the measured ones.", "threshold_shift_of_all_cells_V": {"mean": -0.332, "standard_error": 0.062, "cells": 126, "mean_from_the_stack_with_no_layer": -0.119}, "r2SCAN": {"vacuum_step_hafnia_less_silica_eV": -1.52, "slab_gap_eV": 3.836, "highest_filled_state_shares": {"O": 0.96, "Si": 0.0, "Hf": 0.04, "Sc": 0.0, "Bi": 0.0}, "lowest_empty_state_shares": {"O": 0.41, "Si": 0.01, "Hf": 0.06, "Sc": 0.01, "Bi": 0.51}, "threshold_shift_V": -0.186, "largest_force_left_eV_per_angstrom": 0.774, "dopants": {"Bi": {"effective_coordination_number": 3.38, "oxygen_bond_angstrom": 2.165, "share_of_its_oxygens_on_Si": 0.29, "share_of_its_oxygens_on_Hf": 0.86}, "Sc": {"effective_coordination_number": 4.98, "oxygen_bond_angstrom": 2.101, "share_of_its_oxygens_on_Si": 0.6, "share_of_its_oxygens_on_Hf": 0.7}}, "Si_O_Si_bridges": 43, "oxygens_on_one_Si": 10, "O_O_bonds": 0}, "structure_from_the_learned_potentials": {"cell_angstrom": [10.5, 10.5, 28.0], "elements": "O O O O O Si Si O Si Si Si Si O O O O O O Si O O O Si O Si Si O Si Si O O O O O O Si O O O O Si O O O O Si Si Si O O O Si Si Si O O O O O O O Si O O O Si O O Si Si O O Hf Hf O Hf Hf O Hf O O O O O Hf O O O O Hf O O Hf Hf Hf Hf Hf O Hf O O Hf Hf O O O O O O O O Hf O O Hf O Hf O O O O O Hf O O Hf O O O O O Hf O O O O Hf O Hf O O O Hf O Sc O O Bi O Sc O O O Bi", "tags": "1110001010101101001111000100110001011100111010110101001111011100011100002121211222111211111221211111222121112222222222212111111221222111211212221111111111", "positions_angstrom": [[7.822, 0.439, 10.201], [1.407, 7.674, 9.869], [8.847, 8.782, 12.088], [3.056, 2.138, 5.262], [9.836, 2.84, 7.554], [6.588, 8.017, 8.511], [9.197, 7.223, 12.061], [6.633, 6.939, 7.307], [2.83, 8.216, 9.337], [5.746, 5.693, 6.819], [6.161, 3.303, 11.202], [9.728, 3.36, 6.0], [7.937, 0.614, 12.943], [2.611, 6.703, 15.594], [7.892, 8.933, 8.356], [2.167, 9.183, 15.314], [4.562, 0.267, 6.429], [6.863, 2.815, 7.494], [6.445, 6.453, 11.362], [3.362, 1.094, 13.255], [1.509, 10.29, 11.703], [6.567, 7.263, 9.955], [1.737, 2.535, 6.095], [1.404, 1.349, 7.171], [3.181, 6.99, 6.674], [0.613, 6.268, 9.96], [0.522, 5.616, 8.504], [4.098, 9.515, 7.296], [8.609, 9.681, 13.432], [3.125, 5.99, 12.166], [2.936, 9.624, 8.447], [5.341, 8.984, 8.185], [10.031, 4.957, 6.125], [10.065, 9.671, 10.062], [1.696, 6.51, 6.273], [0.413, 0.397, 10.758], [3.722, 8.236, 10.684], [3.033, 3.373, 11.809], [3.284, 7.019, 8.309], [5.412, 4.876, 8.18], [3.303, 8.016, 14.973], [0.772, 1.476, 9.588], [6.049, 4.905, 11.149], [1.871, 3.975, 6.864], [5.434, 2.603, 12.451], [6.883, 3.196, 5.9], [2.158, 4.695, 12.134], [3.885, 2.57, 12.972], [3.531, 8.483, 6.173], [9.906, 1.359, 11.642], [0.426, 2.668, 5.139], [3.809, 7.44, 12.091], [5.512, 3.273, 8.294], [0.095, 1.511, 8.127], [9.704, 6.719, 10.614], [7.808, 6.39, 12.236], [1.145, 5.071, 10.918], [10.117, 6.755, 13.345], [6.562, 4.777, 5.77], [3.153, 8.282, 13.318], [5.382, 1.265, 15.822], [8.749, 10.03, 9.183], [9.449, 0.382, 8.029], [4.343, 6.039, 6.094], [8.344, 2.953, 5.292], [8.302, 1.3, 11.508], [5.553, 2.76, 9.809], [5.392, 7.216, 12.313], [0.892, 5.282, 6.965], [4.426, 1.811, 6.052], [4.299, 2.592, 7.476], [5.72, 2.302, 5.204], [7.283, 1.813, 22.43], [1.921, 10.451, 16.994], [2.03, 0.67, 22.85], [8.944, 5.608, 17.256], [3.782, 1.82, 22.43], [4.189, 6.646, 17.828], [6.743, 7.79, 15.535], [2.027, 5.924, 22.858], [0.28, 3.073, 20.851], [9.03, 8.363, 22.799], [3.795, 3.432, 14.332], [6.99, 6.555, 17.6], [7.165, 2.94, 18.735], [5.535, 0.67, 22.853], [3.823, 4.1, 16.983], [5.995, 5.947, 15.204], [5.374, 1.649, 18.835], [5.644, 0.191, 17.472], [9.025, 9.47, 19.216], [0.278, 5.599, 21.043], [3.778, 7.074, 22.428], [0.213, 8.133, 18.739], [9.031, 9.731, 21.321], [3.765, 3.036, 18.781], [7.502, 8.246, 18.787], [6.844, 3.806, 16.861], [5.481, 5.322, 16.941], [5.536, 4.24, 19.119], [9.028, 5.922, 22.861], [0.279, 1.816, 22.431], [5.532, 9.734, 21.325], [1.977, 7.116, 18.905], [5.53, 5.926, 22.857], [1.942, 9.636, 19.096], [5.567, 9.215, 19.206], [2.304, 4.39, 19.143], [7.283, 0.348, 21.033], [5.53, 3.112, 22.805], [9.031, 3.108, 22.813], [2.029, 9.737, 21.321], [2.027, 8.365, 22.794], [0.279, 8.325, 20.841], [7.281, 7.07, 22.43], [0.279, 0.352, 21.035], [9.03, 4.48, 21.338], [7.29, 3.071, 20.852], [5.526, 8.366, 22.8], [8.739, 7.268, 15.851], [3.781, 8.326, 20.841], [7.574, 1.382, 17.447], [2.501, 2.904, 15.746], [0.304, 6.546, 17.137], [9.21, 4.507, 15.563], [3.647, 8.311, 18.796], [7.382, 9.039, 14.209], [7.285, 8.32, 20.843], [3.779, 5.598, 21.044], [2.709, 1.789, 17.571], [3.784, 0.352, 21.037], [5.53, 4.486, 21.335], [2.032, 3.111, 22.805], [6.957, 9.193, 17.055], [8.715, 4.221, 18.825], [3.796, 9.757, 17.35], [0.278, 7.072, 22.427], [1.311, 4.372, 13.499], [2.206, 5.653, 17.429], [9.029, 0.665, 22.851], [9.077, 6.948, 18.913], [7.282, 5.598, 21.044], [2.027, 4.484, 21.334], [3.782, 3.073, 20.848], [0.011, 7.976, 15.421], [4.796, 8.36, 15.367], [10.039, 9.659, 14.215], [9.714, 4.582, 13.588], [1.511, 1.171, 15.364], [1.866, 10.438, 13.625], [0.269, 9.255, 17.049], [1.281, 4.19, 16.409], [7.707, 2.804, 11.386], [7.192, 2.185, 15.5]]}, "structure_after_r2SCAN": {"cell_angstrom": [10.5, 10.5, 28.0], "elements": "O O O O O Si Si O Si Si Si Si O O O O O O Si O O O Si O Si Si O Si Si O O O O O O Si O O O O Si O O O O Si Si Si O O O Si Si Si O O O O O O O Si O O O Si O O Si Si O O Hf Hf O Hf Hf O Hf O O O O O Hf O O O O Hf O O Hf Hf Hf Hf Hf O Hf O O Hf Hf O O O O O O O O Hf O O Hf O Hf O O O O O Hf O O Hf O O O O O Hf O O O O Hf O Hf O O O Hf O Sc O O Bi O Sc O O O Bi", "tags": "1110001010101101001111000100110001011100111010110101001111011100011100002121211222111211111221211111222121112222222222212111111221222111211212221111111111", "positions_angstrom": [[7.801, 0.583, 10.11], [1.306, 7.732, 9.767], [8.554, 8.813, 12.032], [3.056, 2.138, 5.262], [9.836, 2.84, 7.554], [6.588, 8.017, 8.511], [8.997, 7.263, 12.082], [6.633, 6.939, 7.307], [2.775, 8.227, 9.32], [5.746, 5.693, 6.819], [5.966, 3.362, 11.243], [9.728, 3.36, 6.0], [7.659, 0.767, 12.777], [1.78, 7.738, 15.622], [7.892, 8.933, 8.356], [1.827, 10.173, 15.036], [4.562, 0.267, 6.429], [6.863, 2.815, 7.494], [6.26, 6.494, 11.379], [2.632, 1.967, 13.649], [1.446, 10.552, 11.805], [6.484, 7.282, 9.964], [1.737, 2.535, 6.095], [1.404, 1.349, 7.171], [3.181, 6.99, 6.674], [0.497, 6.343, 9.928], [0.522, 5.616, 8.504], [4.098, 9.515, 7.296], [8.194, 9.813, 13.285], [2.751, 6.329, 12.308], [2.936, 9.624, 8.447], [5.341, 8.984, 8.185], [10.031, 4.957, 6.125], [9.998, 9.742, 10.147], [1.696, 6.51, 6.273], [0.334, 0.493, 10.789], [3.573, 8.337, 10.709], [3.133, 3.776, 11.738], [3.284, 7.019, 8.309], [5.412, 4.876, 8.18], [2.819, 8.832, 14.945], [0.712, 1.536, 9.609], [5.794, 4.962, 11.196], [1.871, 3.975, 6.864], [5.262, 2.632, 12.527], [6.883, 3.196, 5.9], [2.032, 4.903, 12.101], [3.752, 3.034, 13.081], [3.531, 8.483, 6.173], [9.805, 1.456, 11.71], [0.426, 2.668, 5.139], [3.64, 7.656, 12.182], [5.512, 3.273, 8.294], [0.095, 1.511, 8.127], [9.612, 6.808, 10.65], [7.645, 6.385, 12.24], [1.0, 5.16, 10.899], [9.879, 6.919, 13.448], [6.562, 4.777, 5.77], [3.072, 8.6, 13.344], [4.946, 1.694, 15.592], [8.717, 10.065, 9.182], [9.449, 0.382, 8.029], [4.343, 6.039, 6.094], [8.344, 2.953, 5.292], [8.183, 1.465, 11.43], [5.462, 2.785, 9.822], [5.213, 7.287, 12.319], [0.892, 5.282, 6.965], [4.426, 1.811, 6.052], [4.299, 2.592, 7.476], [5.72, 2.302, 5.204], [6.515, 2.4, 22.329], [1.193, 11.141, 16.813], [1.262, 1.256, 22.748], [8.228, 6.14, 17.326], [3.014, 2.406, 22.328], [3.46, 7.22, 17.722], [6.177, 8.294, 15.493], [1.259, 6.51, 22.756], [-0.489, 3.66, 20.75], [8.262, 8.949, 22.698], [3.793, 4.038, 14.359], [6.289, 7.135, 17.537], [6.41, 3.452, 18.656], [4.766, 1.256, 22.752], [3.091, 4.712, 16.871], [5.252, 6.578, 15.165], [4.616, 2.208, 18.591], [4.961, 0.677, 17.251], [8.324, 10.051, 19.109], [-0.491, 6.185, 20.941], [3.009, 7.66, 22.326], [-0.467, 8.72, 18.646], [8.262, 10.317, 21.219], [3.03, 3.598, 18.638], [6.799, 8.832, 18.712], [6.091, 4.318, 16.805], [4.779, 5.882, 16.873], [4.767, 4.798, 19.028], [8.259, 6.508, 22.759], [-0.489, 2.402, 22.329], [4.763, 10.321, 21.223], [1.283, 7.704, 18.819], [4.761, 6.512, 22.755], [1.17, 10.226, 19.014], [4.847, 9.783, 19.069], [1.517, 4.948, 18.97], [6.514, 0.934, 20.931], [4.761, 3.698, 22.703], [8.263, 3.694, 22.711], [1.261, 10.323, 21.22], [1.258, 8.951, 22.692], [-0.489, 8.911, 20.739], [6.512, 7.657, 22.328], [-0.489, 0.938, 20.933], [8.261, 5.067, 21.236], [6.521, 3.657, 20.75], [4.758, 8.952, 22.698], [8.164, 7.651, 15.792], [3.012, 8.912, 20.74], [6.955, 1.922, 17.436], [2.042, 3.496, 15.35], [-0.375, 6.968, 17.164], [8.581, 4.804, 15.851], [2.904, 8.936, 18.678], [6.88, 9.278, 14.01], [6.516, 8.906, 20.742], [3.011, 6.184, 20.943], [2.03, 2.462, 17.298], [3.015, 0.938, 20.936], [4.762, 5.072, 21.233], [1.264, 3.697, 22.703], [6.434, 9.77, 16.96], [7.929, 4.785, 18.869], [3.024, 10.47, 17.334], [-0.49, 7.659, 22.325], [1.23, 4.309, 13.393], [1.551, 6.227, 17.34], [8.26, 1.251, 22.749], [8.386, 7.541, 18.879], [6.514, 6.184, 20.942], [1.259, 5.07, 21.232], [3.014, 3.66, 20.746], [-0.443, 8.272, 15.388], [4.268, 9.127, 15.573], [9.598, 9.918, 14.111], [9.652, 4.786, 14.055], [0.542, 1.936, 15.329], [0.958, 11.292, 13.608], [-0.265, 9.692, 16.852], [0.815, 4.991, 15.728], [7.56, 2.957, 11.365], [6.738, 2.743, 15.475]]}, "run_times": ["melt and quench of 2 cells with the learned potential PET-MAD, 64 runs (154 atoms): 2,175 to 4,203 s each on 4 vCPUs (AMD EPYC, Intel Xeon).", "r²SCAN relaxation, 128 runs (154 atoms): 75 to 1,168 s each on 16 vCPUs (AMD EPYC, Intel Xeon).", "HSE06 single point, 4 runs (154 atoms): 345 to 671 s each on 16 vCPUs (AMD EPYC, Intel Xeon)."]}